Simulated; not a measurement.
{"material": "amorphous Ti₀.₇Mg₀.₃O₁.₇ on In₂AsP", "family": "amorphous insulators on silicon, germanium and other cubic channels", "design": {"channel": "In2AsP", "host": "Ti", "guest": "Mg", "share": 0.3, "nitrogen": 0}, "what": "one periodic stack of amorphous Ti₀.₇Mg₀.₃O₁.₇ and In₂AsP(001), with two interfaces", "formula": "In48Mg17Ti40As20O109P20", "method": "A stack is periodic, with two abrupt interfaces on In₂AsP(001), and has no native oxide, interlayer, hydrogen or fixed charge. Both of the channel's faces end in In. The insulator has just enough extra anions to take the electrons of the faces' cut bonds. The channel is an unstrained, ordered cell of eight atoms, and not a random alloy. The insulator was melted and quenched between the faces by the learned potential PET-MAD, with every mass set to 25 u, under restraints that keep the channel whole, its back bonds free of anions, the anions apart and the film unpolarised. Then r²SCAN relaxed it for up to about eight steps at one k-point, with the channel's inner planes held, and lined up the two sides by the potentials at their atoms. The insulator's edges are medians over 6 cells of the glass alone, which PET-MAD quenched and r²SCAN relaxed. They are from PBE0 with 1/ε∞ of exact exchange, in one snapshot of PET-MAD's zero-point and 300 K vibrations. The channel's edges are HSE06's at r²SCAN's lattice, with the valence edge raised as spin–orbit coupling raises r²SCAN's. The code is our DFT code, but for the channel's lattice and spin–orbit shift and the glass's ε∞, which are VASP's.", "check_against_measurements": {"summary": "This method failed its check, against internal photoemission from one group on 12 channels and photoemission from seven groups on silicon. Between channels, a change in the insulator's conduction edge over the channel's valence edge was 0.68 eV off (root mean square), where 0.5 was allowed and predicting no change gives 0.70. A change of insulator was 0.69 eV off for electrons, against 0.64, and 0.87 for holes, against 0.92. Without silica, both were about twice as far off as predicting no change. Against internal photoemission, the conduction edges of insulators other than silica lay 0.5 eV too low on silicon, on average, and 0.5 eV too high on germanium. Barriers for holes were 0.7 eV too high on average, and Al₂O₃'s and HfO₂'s on silicon 0.9 to 2.3 eV too high. Nine of the alloy channels weren't compared, SiGe among them. The channel's gap, which the barrier for electrons subtracts, is unchecked, as are the density, the permittivity and the bonds.", "properties": {}}, "caveats": ["The potential feels no long-range field, and it sets where the ions near the interface end up, and so the interface's dipole. Melting eight pairs again in r²SCAN moved their mean barriers by up to 0.7 eV, and the standard errors leave that out.", "A stack has a gap if r²SCAN gives it over 0.3 eV at its one k-point. The others are averaged in, and the mean is unsound if they are the majority.", "By our own rule, a cell is partly crystallised if its cations' strongest Bragg peak is over half a perfect crystal's. Glassy ones have 0.15 to 0.4 of it, and some lie between.", "The hybrid's gaps of these glasses can miss those of real films by about 2 eV either way. Silica's is 9.9 eV against a measured 8.9 (Afanas'ev and Stesmans, 2000)."], "this_stack": {"electron_barrier_ev": 2.066, "hole_barrier_ev": 2.176, "r2scan_gap_at_one_k_point_ev": 1.503}, "mean_of_all_stacks": {"electron_barrier_ev": 2.041, "hole_barrier_ev": 2.195, "percent_with_a_gap": 100.0}, "partly_crystallised": false, "strongest_bragg_peak_of_the_cations": 0.158, "mean_atom_of_the_channel_faces": {"bonds_to_insulator_anions": 2.375, "bonds_to_insulator_cations": 0.375, "bonds_along_the_face": 0.0, "share_with_under_four_bonds": 0.062}, "largest_force_left_ev_angstrom": 0.31, "quench_ps": 13.8, "structure_from_learned_potential": {"lattice_angstrom": [[12.012, 0.0, 0.0], [0.0, 12.012, 0.0], [0.0, 0.0, 32.569]], "sites_fractional": [["In", 0.9672, 0.9681, 0.471], ["In", 0.2391, 0.2572, 0.4523], ["In", 0.0062, 0.5163, 0.4542], ["In", 0.2655, 0.7358, 0.4617], ["In", 0.4738, 0.9781, 0.469], ["In", 0.7379, 0.2587, 0.4612], ["In", 0.4485, 0.4893, 0.4636], ["In", 0.7517, 0.76, 0.4576], ["P", 0.1115, 0.3739, 0.4086], ["As", 0.3768, 0.1191, 0.417], ["P", 0.1228, 0.8724, 0.4229], ["As", 0.3768, 0.6238, 0.407], ["P", 0.6114, 0.378, 0.4153], ["As", 0.8727, 0.1203, 0.421], ["P", 0.614, 0.88, 0.4181], ["As", 0.8708, 0.6305, 0.4105], ["In", 0.994, 0.2391, 0.368], ["In", 0.2397, 0.9959, 0.3716], ["In", 0.012, 0.7556, 0.3695], ["In", 0.2408, 0.496, 0.3661], ["In", 0.5053, 0.247, 0.3689], ["In", 0.7438, 0.002, 0.371], ["In", 0.5096, 0.7543, 0.3673], ["In", 0.7376, 0.4933, 0.3689], ["P", 0.125, 0.125, 0.3227], ["As", 0.375, 0.375, 0.3227], ["P", 0.125, 0.625, 0.3227], ["As", 0.375, 0.875, 0.3227], ["P", 0.625, 0.125, 0.3227], ["As", 0.875, 0.375, 0.3227], ["P", 0.625, 0.625, 0.3227], ["As", 0.875, 0.875, 0.3227], ["In", 0.004, 0.0, 0.2766], ["In", 0.246, 0.25, 0.2766], ["In", 0.004, 0.5, 0.2766], ["In", 0.246, 0.75, 0.2766], ["In", 0.504, 0.0, 0.2766], ["In", 0.746, 0.25, 0.2766], ["In", 0.504, 0.5, 0.2766], ["In", 0.746, 0.75, 0.2766], ["P", 0.125, 0.375, 0.2305], ["As", 0.375, 0.125, 0.2305], ["P", 0.125, 0.875, 0.2305], ["As", 0.375, 0.625, 0.2305], ["P", 0.625, 0.375, 0.2305], ["As", 0.875, 0.125, 0.2305], ["P", 0.625, 0.875, 0.2305], ["As", 0.875, 0.625, 0.2305], ["In", 0.004, 0.25, 0.1844], ["In", 0.246, 0.0, 0.1844], ["In", 0.004, 0.75, 0.1844], ["In", 0.246, 0.5, 0.1844], ["In", 0.504, 0.25, 0.1844], ["In", 0.746, 0.0, 0.1844], ["In", 0.504, 0.75, 0.1844], ["In", 0.746, 0.5, 0.1844], ["P", 0.125, 0.125, 0.1383], ["As", 0.375, 0.375, 0.1383], ["P", 0.125, 0.625, 0.1383], ["As", 0.375, 0.875, 0.1383], ["P", 0.625, 0.125, 0.1383], ["As", 0.875, 0.375, 0.1383], ["P", 0.625, 0.625, 0.1383], ["As", 0.875, 0.875, 0.1383], ["In", 0.0055, 0.998, 0.0908], ["In", 0.2455, 0.2511, 0.0934], ["In", 0.003, 0.4983, 0.0923], ["In", 0.2487, 0.7496, 0.0916], ["In", 0.506, 0.0006, 0.0914], ["In", 0.7513, 0.2457, 0.091], ["In", 0.5014, 0.5019, 0.0929], ["In", 0.7447, 0.7531, 0.0927], ["P", 0.1239, 0.3692, 0.0467], ["As", 0.3754, 0.1279, 0.0468], ["P", 0.1385, 0.8825, 0.0462], ["As", 0.378, 0.6245, 0.0435], ["P", 0.6298, 0.3817, 0.0467], ["As", 0.8733, 0.1172, 0.0421], ["P", 0.6324, 0.8823, 0.0434], ["As", 0.8651, 0.621, 0.0482], ["In", 0.0254, 0.2199, 0.9966], ["In", 0.263, 0.0087, 0.9928], ["In", 0.0042, 0.7529, 0.0111], ["In", 0.2176, 0.5206, 0.0022], ["In", 0.4871, 0.2776, 0.0063], ["In", 0.7612, 0.9845, 0.9888], ["In", 0.5153, 0.7558, 0.999], ["In", 0.7072, 0.5298, 0.9972], ["O", 0.8039, 0.8996, 0.6686], ["Ti", 0.096, 0.1383, 0.5406], ["O", 0.5927, 0.2356, 0.7332], ["O", 0.143, 0.7966, 0.6801], ["Mg", 0.9276, 0.5363, 0.6571], ["Ti", 0.181, 0.284, 0.7489], ["O", 0.6165, 0.1576, 0.8063], ["O", 0.2853, 0.812, 0.819], ["Mg", 0.8046, 0.6846, 0.9231], ["O", 0.5611, 0.4448, 0.5068], ["O", 0.1497, 0.2576, 0.6408], ["O", 0.7098, 0.5921, 0.8868], ["O", 0.8396, 0.5359, 0.9552], ["O", 0.5914, 0.3686, 0.8571], ["Ti", 0.6974, 0.4929, 0.5151], ["O", 0.1366, 0.617, 0.4778], ["O", 0.3597, 0.5684, 0.8109], ["Ti", 0.7295, 0.3928, 0.6064], ["O", 0.3559, 0.8558, 0.9804], ["O", 0.6403, 0.1683, 0.5006], ["O", 0.4786, 0.1445, 0.8812], ["O", 0.3383, 0.6015, 0.5017], ["Ti", 0.0978, 0.6863, 0.6502], ["Ti", 0.4857, 0.4921, 0.8269], ["Ti", 0.0425, 0.9657, 0.7471], ["O", 0.769, 0.4993, 0.6508], ["Ti", 0.3006, 0.0309, 0.7048], ["O", 0.1863, 0.1586, 0.4994], ["Ti", 0.8886, 0.3112, 0.7801], ["O", 0.6342, 0.2757, 0.5834], ["O", 0.8682, 0.269, 0.9568], ["Mg", 0.9391, 0.152, 0.712], ["O", 0.845, 0.0411, 0.9303], ["Ti", 0.9714, 0.0611, 0.8423], ["Ti", 0.5422, 0.2231, 0.6317], ["O", 0.03, 0.969, 0.8866], ["Ti", 0.221, 0.511, 0.5098], ["O", 0.0587, 0.5979, 0.6919], ["O", 0.2899, 0.7229, 0.7431], ["O", 0.2096, 0.7535, 0.9153], ["O", 0.3653, 0.8625, 0.6821], ["O", 0.9971, 0.0518, 0.6123], ["O", 0.9557, 0.4416, 0.8055], ["Ti", 0.369, 0.859, 0.7767], ["O", 0.1234, 0.3617, 0.8632], ["Ti", 0.6031, 0.131, 0.5517], ["O", 0.8533, 0.8684, 0.5888], ["O", 0.6663, 0.319, 0.657], ["O", 0.7105, 0.7421, 0.7422], ["O", 0.5954, 0.5729, 0.8035], ["O", 0.4281, 0.3024, 0.9514], ["O", 0.8356, 0.1501, 0.6656], ["O", 0.9051, 0.8689, 0.9767], ["Ti", 0.538, 0.0837, 0.7606], ["O", 0.3718, 0.0588, 0.9423], ["O", 0.5784, 0.4798, 0.9518], ["Mg", 0.1174, 0.6991, 0.7355], ["O", 0.0209, 0.5079, 0.9046], ["O", 0.8313, 0.005, 0.8398], ["O", 0.0393, 0.9918, 0.528], ["Ti", 0.4534, 0.811, 0.5493], ["Mg", 0.7712, 0.8954, 0.7281], ["O", 0.6053, 0.8075, 0.5527], ["O", 0.9847, 0.1722, 0.8852], ["O", 0.6953, 0.5155, 0.5712], ["O", 0.2634, 0.2016, 0.7871], ["O", 0.2278, 0.4989, 0.5655], ["O", 0.4278, 0.2751, 0.6618], ["Ti", 0.7107, 0.2043, 0.6895], ["Ti", 0.5834, 0.5964, 0.9187], ["O", 0.7945, 0.8469, 0.9003], ["O", 0.0738, 0.0281, 0.8018], ["Mg", 0.3549, 0.0497, 0.5718], ["O", 0.1963, 0.0967, 0.5819], ["O", 0.8107, 0.3877, 0.4999], ["O", 0.0259, 0.8258, 0.7512], ["O", 0.4942, 0.7787, 0.7707], ["Ti", 0.2839, 0.3108, 0.6701], ["Ti", 0.6293, 0.5706, 0.6676], ["O", 0.4885, 0.0165, 0.5307], ["O", 0.2803, 0.4275, 0.6332], ["O", 0.3611, 0.888, 0.5887], ["Ti", 0.9123, 0.4259, 0.9316], ["O", 0.4754, 0.5454, 0.8816], ["Ti", 0.4904, 0.0059, 0.9103], ["Mg", 0.6024, 0.6531, 0.5848], ["Ti", 0.117, 0.1011, 0.6395], ["Ti", 0.5925, 0.6672, 0.754], ["O", 0.9379, 0.6981, 0.6391], ["O", 0.1129, 0.0826, 0.9708], ["O", 0.3877, 0.834, 0.4959], ["O", 0.0425, 0.3723, 0.9606], ["O", 0.4411, 0.0595, 0.7161], ["O", 0.8936, 0.0117, 0.7479], ["O", 0.4722, 0.1468, 0.5905], ["Mg", 0.775, 0.0925, 0.7857], ["O", 0.4573, 0.6876, 0.9414], ["O", 0.0436, 0.4382, 0.5088], ["O", 0.6658, 0.6838, 0.9655], ["Ti", 0.0895, 0.4811, 0.8227], ["Mg", 0.3586, 0.5592, 0.6059], ["O", 0.2416, 0.0023, 0.6493], ["O", 0.2442, 0.387, 0.7154], ["O", 0.2416, 0.9621, 0.7504], ["Ti", 0.3667, 0.7188, 0.695], ["Ti", 0.3501, 0.7908, 0.9299], ["O", 0.6262, 0.9906, 0.9406], ["O", 0.7449, 0.382, 0.792], ["O", 0.4907, 0.3827, 0.7846], ["Ti", 0.2437, 0.2807, 0.8386], ["O", 0.2558, 0.4865, 0.9394], ["O", 0.4142, 0.8825, 0.894], ["Ti", 0.8492, 0.2067, 0.9078], ["O", 0.6143, 0.1149, 0.6602], ["Mg", 0.8238, 0.0325, 0.6239], ["O", 0.1008, 0.6346, 0.9755], ["Mg", 0.1264, 0.1096, 0.9107], ["Ti", 0.6174, 0.3755, 0.7572], ["Ti", 0.9283, 0.8961, 0.9208], ["O", 0.8284, 0.8792, 0.494], ["O", 0.4254, 0.9975, 0.7926], ["O", 0.2295, 0.1377, 0.8616], ["O", 0.629, 0.5033, 0.7229], ["O", 0.9735, 0.7363, 0.9151], ["Ti", 0.5917, 0.2186, 0.8562], ["O", 0.7078, 0.6293, 0.4951], ["Ti", 0.723, 0.9858, 0.8872], ["Mg", 0.7343, 0.4557, 0.8501], ["O", 0.9512, 0.2015, 0.5172], ["Mg", 0.3523, 0.2036, 0.9135], ["O", 0.1831, 0.3872, 0.7943], ["O", 0.7109, 0.1613, 0.8858], ["O", 0.8962, 0.1943, 0.8127], ["Mg", 0.4114, 0.4342, 0.9192], ["O", 0.3021, 0.3962, 0.4826], ["O", 0.1291, 0.6049, 0.7859], ["O", 0.8583, 0.3553, 0.5852], ["Mg", 0.0158, 0.9097, 0.5793], ["O", 0.0652, 0.0539, 0.6947], ["O", 0.0267, 0.2711, 0.7454], ["O", 0.202, 0.2532, 0.9292], ["O", 0.5974, 0.9667, 0.864], ["O", 0.5122, 0.6655, 0.6999], ["Mg", 0.248, 0.0488, 0.8084], ["O", 0.81, 0.2341, 0.7383], ["O", 0.7125, 0.0465, 0.5731], ["O", 0.5325, 0.5315, 0.6309], ["Ti", 0.1506, 0.3868, 0.9198], ["Ti", 0.9472, 0.3378, 0.5358], ["O", 0.6604, 0.0084, 0.7494], ["O", 0.3531, 0.3424, 0.8674], ["Ti", 0.2612, 0.8514, 0.631], ["O", 0.137, 0.8135, 0.6024], ["O", 0.4402, 0.6769, 0.5721], ["O", 0.2469, 0.177, 0.7063], ["O", 0.684, 0.7007, 0.6364], ["Ti", 0.2448, 0.66, 0.8167], ["O", 0.1642, 0.6004, 0.8604], ["Ti", 0.0975, 0.6508, 0.917], ["O", 0.2901, 0.6793, 0.6449], ["O", 0.8364, 0.36, 0.8876], ["Ti", 0.8146, 0.7857, 0.6343], ["Mg", 0.7422, 0.9015, 0.5456], ["O", 0.0818, 0.2958, 0.5657], ["Ti", 0.1467, 0.4, 0.6022], ["O", 0.0474, 0.4938, 0.6196]]}, "structure_after_r2scan": {"lattice_angstrom": [[12.012, 0.0, 0.0], [0.0, 12.012, 0.0], [0.0, 0.0, 32.569]], "sites_fractional": [["In", 0.9643, 0.9687, 0.4721], ["In", 0.2382, 0.2588, 0.4535], ["In", 0.0092, 0.5176, 0.456], ["In", 0.2652, 0.738, 0.4638], ["In", 0.4728, 0.98, 0.4713], ["In", 0.7346, 0.2586, 0.4627], ["In", 0.4504, 0.4883, 0.4645], ["In", 0.7494, 0.7602, 0.4582], ["P", 0.1107, 0.3747, 0.4094], ["As", 0.376, 0.1202, 0.4183], ["P", 0.1211, 0.8734, 0.4241], ["As", 0.3757, 0.6249, 0.4089], ["P", 0.6101, 0.3785, 0.416], ["As", 0.8707, 0.1217, 0.4223], ["P", 0.6115, 0.8812, 0.419], ["As", 0.8717, 0.6307, 0.4122], ["In", 0.993, 0.2388, 0.3686], ["In", 0.2396, 0.9962, 0.3724], ["In", 0.0117, 0.7553, 0.3701], ["In", 0.2417, 0.4969, 0.367], ["In", 0.5045, 0.2466, 0.3694], ["In", 0.7436, 0.0023, 0.3717], ["In", 0.5085, 0.7533, 0.368], ["In", 0.7384, 0.494, 0.3697], ["P", 0.125, 0.125, 0.3227], ["As", 0.375, 0.375, 0.3227], ["P", 0.125, 0.625, 0.3227], ["As", 0.375, 0.875, 0.3227], ["P", 0.625, 0.125, 0.3227], ["As", 0.875, 0.375, 0.3227], ["P", 0.625, 0.625, 0.3227], ["As", 0.875, 0.875, 0.3227], ["In", 0.004, 0.0, 0.2766], ["In", 0.246, 0.25, 0.2766], ["In", 0.004, 0.5, 0.2766], ["In", 0.246, 0.75, 0.2766], ["In", 0.504, 0.0, 0.2766], ["In", 0.746, 0.25, 0.2766], ["In", 0.504, 0.5, 0.2766], ["In", 0.746, 0.75, 0.2766], ["P", 0.125, 0.375, 0.2305], ["As", 0.375, 0.125, 0.2305], ["P", 0.125, 0.875, 0.2305], ["As", 0.375, 0.625, 0.2305], ["P", 0.625, 0.375, 0.2305], ["As", 0.875, 0.125, 0.2305], ["P", 0.625, 0.875, 0.2305], ["As", 0.875, 0.625, 0.2305], ["In", 0.004, 0.25, 0.1844], ["In", 0.246, 0.0, 0.1844], ["In", 0.004, 0.75, 0.1844], ["In", 0.246, 0.5, 0.1844], ["In", 0.504, 0.25, 0.1844], ["In", 0.746, 0.0, 0.1844], ["In", 0.504, 0.75, 0.1844], ["In", 0.746, 0.5, 0.1844], ["P", 0.125, 0.125, 0.1383], ["As", 0.375, 0.375, 0.1383], ["P", 0.125, 0.625, 0.1383], ["As", 0.375, 0.875, 0.1383], ["P", 0.625, 0.125, 0.1383], ["As", 0.875, 0.375, 0.1383], ["P", 0.625, 0.625, 0.1383], ["As", 0.875, 0.875, 0.1383], ["In", 0.0042, 0.9991, 0.0901], ["In", 0.246, 0.2507, 0.0933], ["In", 0.003, 0.4975, 0.0916], ["In", 0.2497, 0.7489, 0.0916], ["In", 0.5075, 0.9987, 0.0916], ["In", 0.7526, 0.2453, 0.0907], ["In", 0.5033, 0.5003, 0.0926], ["In", 0.7477, 0.7501, 0.0919], ["P", 0.127, 0.3712, 0.0453], ["As", 0.3744, 0.1243, 0.0471], ["P", 0.1392, 0.8821, 0.0461], ["As", 0.3815, 0.6262, 0.0437], ["P", 0.6345, 0.3841, 0.0456], ["As", 0.8781, 0.1237, 0.041], ["P", 0.6353, 0.8822, 0.0434], ["As", 0.8683, 0.6194, 0.0457], ["In", 0.0372, 0.2253, 0.995], ["In", 0.2613, 0.0058, 0.9931], ["In", 0.0064, 0.754, 0.0094], ["In", 0.2215, 0.5256, 0.0016], ["In", 0.4912, 0.2718, 0.0085], ["In", 0.7633, 0.989, 0.9901], ["In", 0.5186, 0.7557, 0.9987], ["In", 0.7148, 0.529, 0.9933], ["O", 0.8005, 0.9072, 0.6681], ["Ti", 0.0916, 0.1399, 0.541], ["O", 0.5872, 0.2384, 0.7343], ["O", 0.1267, 0.8163, 0.6873], ["Mg", 0.9265, 0.5467, 0.6571], ["Ti", 0.1764, 0.3052, 0.7549], ["O", 0.6133, 0.1627, 0.8076], ["O", 0.2879, 0.8126, 0.8205], ["Mg", 0.8095, 0.6895, 0.9206], ["O", 0.5584, 0.4418, 0.5091], ["O", 0.1505, 0.2631, 0.6429], ["O", 0.7113, 0.5989, 0.8843], ["O", 0.8492, 0.5398, 0.9514], ["O", 0.5876, 0.3734, 0.8587], ["Ti", 0.6946, 0.493, 0.5154], ["O", 0.1396, 0.6171, 0.4801], ["O", 0.3565, 0.5664, 0.808], ["Ti", 0.7257, 0.3974, 0.6071], ["O", 0.361, 0.8563, 0.981], ["O", 0.6344, 0.1699, 0.5021], ["O", 0.476, 0.1506, 0.8821], ["O", 0.3427, 0.6028, 0.5041], ["Ti", 0.0963, 0.7077, 0.6558], ["Ti", 0.4891, 0.5096, 0.8252], ["Ti", 0.0381, 0.9699, 0.7479], ["O", 0.7683, 0.5032, 0.6511], ["Ti", 0.2864, 0.0488, 0.708], ["O", 0.185, 0.1602, 0.5008], ["Ti", 0.8878, 0.3202, 0.7815], ["O", 0.629, 0.2804, 0.5856], ["O", 0.8965, 0.2813, 0.9564], ["Mg", 0.9375, 0.1622, 0.7133], ["O", 0.8455, 0.0498, 0.9321], ["Ti", 0.9674, 0.0678, 0.8425], ["Ti", 0.5349, 0.2316, 0.6331], ["O", 0.0265, 0.9748, 0.8863], ["Ti", 0.2268, 0.5137, 0.5117], ["O", 0.051, 0.6072, 0.694], ["O", 0.2649, 0.7163, 0.7473], ["O", 0.2041, 0.7789, 0.917], ["O", 0.3532, 0.8687, 0.6881], ["O", 0.9925, 0.0565, 0.6131], ["O", 0.9469, 0.4453, 0.8115], ["Ti", 0.3572, 0.8744, 0.7773], ["O", 0.1154, 0.3639, 0.8715], ["Ti", 0.5975, 0.1354, 0.5536], ["O", 0.8496, 0.8734, 0.5887], ["O", 0.6612, 0.3249, 0.6594], ["O", 0.7003, 0.7557, 0.7386], ["O", 0.5856, 0.6037, 0.8017], ["O", 0.4455, 0.2964, 0.9518], ["O", 0.8318, 0.1539, 0.6671], ["O", 0.9051, 0.8734, 0.9778], ["Ti", 0.5362, 0.0969, 0.7605], ["O", 0.3695, 0.0568, 0.9427], ["O", 0.5862, 0.4839, 0.9478], ["Mg", 0.096, 0.699, 0.7417], ["O", 0.0072, 0.5376, 0.89], ["O", 0.8271, 0.013, 0.8401], ["O", 0.0372, 0.9921, 0.5291], ["Ti", 0.4507, 0.8172, 0.5519], ["Mg", 0.7676, 0.9069, 0.7271], ["O", 0.602, 0.8099, 0.5532], ["O", 0.9845, 0.1768, 0.8854], ["O", 0.6973, 0.5201, 0.5712], ["O", 0.2627, 0.2176, 0.791], ["O", 0.227, 0.5009, 0.5678], ["O", 0.4184, 0.2821, 0.6636], ["Ti", 0.7055, 0.2067, 0.69], ["Ti", 0.5872, 0.6056, 0.9167], ["O", 0.7935, 0.8554, 0.9015], ["O", 0.0693, 0.0394, 0.8015], ["Mg", 0.351, 0.0552, 0.5736], ["O", 0.1914, 0.0978, 0.5836], ["O", 0.8068, 0.3866, 0.5009], ["O", 0.012, 0.8329, 0.7567], ["O", 0.4674, 0.7839, 0.757], ["Ti", 0.2768, 0.3231, 0.6741], ["Ti", 0.6282, 0.5741, 0.6665], ["O", 0.4843, 0.0186, 0.5332], ["O", 0.2701, 0.4406, 0.6382], ["O", 0.361, 0.8957, 0.5927], ["Ti", 0.931, 0.4396, 0.9256], ["O", 0.4772, 0.5525, 0.8801], ["Ti", 0.4912, 0.0109, 0.911], ["Mg", 0.5984, 0.654, 0.5843], ["Ti", 0.1143, 0.1071, 0.6392], ["Ti", 0.5851, 0.6759, 0.7495], ["O", 0.9353, 0.7088, 0.6401], ["O", 0.107, 0.0736, 0.9715], ["O", 0.3845, 0.8371, 0.4989], ["O", 0.0635, 0.4079, 0.9552], ["O", 0.4289, 0.0704, 0.7195], ["O", 0.8903, 0.0223, 0.7478], ["O", 0.4664, 0.1546, 0.5917], ["Mg", 0.7717, 0.101, 0.7866], ["O", 0.4582, 0.6903, 0.9412], ["O", 0.0378, 0.4394, 0.5112], ["O", 0.6702, 0.6863, 0.9632], ["Ti", 0.0721, 0.4958, 0.8342], ["Mg", 0.3495, 0.569, 0.6099], ["O", 0.2433, 0.0145, 0.6521], ["O", 0.2408, 0.4026, 0.7204], ["O", 0.2321, 0.9712, 0.7537], ["Ti", 0.3606, 0.7267, 0.7036], ["Ti", 0.3514, 0.7953, 0.9303], ["O", 0.6255, 0.9983, 0.9413], ["O", 0.7411, 0.3936, 0.7931], ["O", 0.502, 0.3962, 0.7847], ["Ti", 0.233, 0.2894, 0.8426], ["O", 0.2843, 0.4852, 0.9437], ["O", 0.4208, 0.8835, 0.8948], ["Ti", 0.8543, 0.2137, 0.91], ["O", 0.6058, 0.1213, 0.6609], ["Mg", 0.8216, 0.0385, 0.6242], ["O", 0.1066, 0.6391, 0.9721], ["Mg", 0.1228, 0.1085, 0.9121], ["Ti", 0.6238, 0.3818, 0.7557], ["Ti", 0.928, 0.9037, 0.9221], ["O", 0.8246, 0.8806, 0.4946], ["O", 0.4186, 0.0034, 0.7953], ["O", 0.2209, 0.1446, 0.8639], ["O", 0.6323, 0.5158, 0.7237], ["O", 0.9748, 0.7485, 0.915], ["Ti", 0.5922, 0.2233, 0.8583], ["O", 0.6994, 0.6286, 0.4943], ["Ti", 0.7225, 0.9945, 0.8885], ["Mg", 0.7374, 0.4556, 0.8522], ["O", 0.9495, 0.2015, 0.5178], ["Mg", 0.3527, 0.2043, 0.9169], ["O", 0.1708, 0.3978, 0.8023], ["O", 0.7121, 0.1699, 0.888], ["O", 0.8923, 0.2016, 0.8132], ["Mg", 0.4355, 0.4322, 0.9206], ["O", 0.3024, 0.3973, 0.4839], ["O", 0.1079, 0.6129, 0.7947], ["O", 0.8526, 0.3535, 0.5864], ["Mg", 0.014, 0.9133, 0.5811], ["O", 0.0661, 0.0631, 0.6957], ["O", 0.0217, 0.2852, 0.7478], ["O", 0.2046, 0.244, 0.9396], ["O", 0.5979, 0.9762, 0.8644], ["O", 0.5021, 0.6599, 0.6968], ["Mg", 0.242, 0.0632, 0.8099], ["O", 0.8037, 0.2465, 0.7391], ["O", 0.7074, 0.051, 0.5746], ["O", 0.5353, 0.5285, 0.6294], ["Ti", 0.1855, 0.3814, 0.9227], ["Ti", 0.944, 0.338, 0.5375], ["O", 0.6576, 0.0203, 0.7483], ["O", 0.3326, 0.3462, 0.8784], ["Ti", 0.2652, 0.8603, 0.6353], ["O", 0.1361, 0.8245, 0.608], ["O", 0.4346, 0.6845, 0.5763], ["O", 0.2386, 0.1931, 0.7122], ["O", 0.681, 0.7043, 0.6357], ["Ti", 0.2446, 0.6624, 0.8155], ["O", 0.1884, 0.6111, 0.8653], ["Ti", 0.103, 0.6672, 0.915], ["O", 0.2798, 0.6929, 0.651], ["O", 0.8386, 0.364, 0.8885], ["Ti", 0.8105, 0.7923, 0.6341], ["Mg", 0.7374, 0.9069, 0.5457], ["O", 0.077, 0.2941, 0.5679], ["Ti", 0.1426, 0.4025, 0.6037], ["O", 0.037, 0.4872, 0.6199]]}, "definitions": "The barrier for holes is the channel's valence edge less the insulator's, and that for electrons is the insulator's conduction edge less the channel's. By our own rule, the glass's valence edge passes over one filled level for every 20 anions, which in oxides usually puts it 0.2 to 0.7 eV under the highest, and with nitrogen can put it further. Its conduction edge passes over up to as many empty levels that are spread over fewer than ten atoms.", "run_times": ["r²SCAN and HSE06 on the channel's crystal in our DFT code (8 atoms): 118 s on 16 vCPUs (AMD EPYC).", "melt, quench and vibrations of the glass with PET-MAD, 6 runs (108 atoms): 1,388 to 2,891 s each on 4 vCPUs (AMD EPYC, Intel Xeon).", "r²SCAN relaxation of the glass in our DFT code, 6 runs (108 atoms): 123 to 564 s each on 16 vCPUs (AMD EPYC).", "levels of the glass in our DFT code, once with HSE06 and twice with dielectric-dependent PBE0, 6 runs (108 atoms): 455 to 733 s each on 16 vCPUs (AMD EPYC, Intel Xeon).", "melt and quench of the insulator on the channel with PET-MAD, 10 runs (254 atoms): 602 to 1,450 s each on 16 vCPUs (AMD EPYC, Intel Xeon).", "r²SCAN relaxation of the stack in our DFT code, 10 runs (254 atoms): 423 to 854 s each on 16 vCPUs (AMD EPYC, Intel Xeon)."]}